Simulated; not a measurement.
{"formula": "LiCaAlF6", "space_group": "P-31c", "property": "the elastic constants, and the bulk, shear and Young's moduli, in a hybrid", "method": {"name": "small strains in a hybrid, starting from the crystal as relaxed in PBE0", "program": "dft", "run_in": "PBE0", "as_run": ["The DFT code strained the relaxed crystal in PBE0. Its stresses are corrected for a coarse k-mesh by runs of r²SCAN."], "in_general": "The crystal is strained slightly along each independent direction, in the hybrid that relaxed it and its own magnetic order. Each cell's atoms are relaxed on a coarse k-mesh, and r²SCAN's change of stress on a fine one corrects for that, except in a magnetic or correlated insulator, or where a strain nearly closes r²SCAN's gap. The moduli are Hill's means at 0 K. The DFT code relaxes the crystal and each strained cell's atoms, and gives the stresses. Our own scripts combine them and fit the constants."}, "notes": ["The DFT code strained the relaxed crystal in PBE0. Its stresses are corrected for a coarse k-mesh by runs of r²SCAN."], "structure": {"cell": {"a": 5.016, "c": 9.687}, "sites": [["Li", "2c", "1/3", "2/3", 0.25], ["Ca", "2b", 0, 0, 0], ["Al", "2d", "2/3", "1/3", 0.25], ["F", "12i", 0.0307, 0.3762, 0.6438]], "relaxed_in": "PBE0", "starting_structure": "a measured one from the Crystallography Open Database"}, "values": {"bulk_modulus_in_GPa": 71, "shear_modulus_in_GPa": 38, "Young's_modulus_in_GPa": 97}, "notes_on_the_results": {"notes": ["Elastic constants in GPa (atoms relaxed under strains of about 1%, x along a and y in the plane of a and b): C₁₁ = 119, C₁₂ = 42.5, C₁₃ = 50.4, C₃₃ = 110, C₄₄ = 50.2, C₁₅ = 17.7.", "A polycrystal, by Hill's mean: bulk modulus 70.5 GPa, shear modulus 38.1 GPa, Young's modulus 96.8 GPa, Poisson's ratio 0.27.", "Held at the hybrid's lattice and not its own, and with its atoms relaxed, r²SCAN gives a bulk modulus of 69.5 GPa and a shear modulus of 38.0 GPa."]}, "run_times": {"this_calculation": ["r²SCAN relaxation in a fixed cell for the elastic constants, 5 runs (18 atoms, 108 k-points): from 7 s (3 steps) to 21 s (4 steps) on 16 vCPUs, summing to 73 s.", "PBE0 relaxation in a fixed cell for the elastic constants, 4 runs (18 atoms, 18 k-points): from 11 s to 11 s (both of those: 2 steps) on 16 vCPUs, summing to 44 s.", "r²SCAN single point for the elastic constants, 8 runs (18 atoms): from 9 s (18 k-points) to 17 s (108 k-points) on 4 vCPUs (Intel Xeon), summing to 1.7 min.", "Together these used 38 vCPU-minutes."]}}